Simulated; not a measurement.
{"formula": "Y3Cu8Zn", "space_group": "R3m", "property": "plasma frequency and Fermi velocity", "method": {"name": "r²SCAN", "program": "Our DFT code and BoltzTraP2 26.3.1", "known_error": "In our tests on 28 metals, its plasma frequencies missed the measured ones by 13% in the median and were mostly too high, most of all in the magnets Fe and FeSn, at 1.7 and 2.6 times the measured."}, "notes": ["BoltzTraP2 interpolated the bands from 290 irreducible k-points. The sums over the Fermi surface are at 300 K, without spin–orbit coupling. The plasma frequency is Drude's, unscreened. All electrons are taken to have one mean free path λ, which isn't calculated. Correlations that make electrons heavier are left out."], "values": {"plasma_frequency_eV": 3.34, "rms_fermi_velocity_1e5_m_per_s": 3.26, "resistivity_times_mean_free_path_1e-16_ohm_m2": 15.6, "lowest_plasma_frequency_eV": 3.3, "highest_plasma_frequency_eV": 3.37, "resistivity_times_mean_free_path_along_best_axis_1e-16_ohm_m2": 14.8, "resistivity_times_mean_free_path_along_worst_axis_1e-16_ohm_m2": 17.3}, "structure": {"cell": {"a": 5.097, "c": 25.203}, "sites": [["Y", "3a", 0, 0, 0], ["Y", "3a", 0, 0, 0.1276], ["Y", "3a", 0, 0, 0.5171], ["Cu", "3a", 0, 0, 0.3185], ["Cu", "3a", 0, 0, 0.8209], ["Cu", "9b", 0.1673, 0.8327, 0.4014], ["Cu", "9b", 0.1704, 0.8296, 0.9039], ["Zn", "3a", 0, 0, 0.6386]], "relaxed_in": "r²SCAN", "starting_structure": "a calculated one from the Alexandria database"}, "ground_state": {"method": "r²SCAN", "program": "our DFT code", "energy_above_hull_meV_per_atom": 72, "magnetic_order": "none"}, "repeats": [{"of": "a sum over the Fermi surface", "report": ["Fermi surface at 300 K, on the structure that our DFT code relaxed, by BoltzTraP2 on VASP's bands in r²SCAN without spin–orbit coupling.", "The plasma frequency is 3.37 eV in the ab plane and 3.31 along c, with a root mean square of 3.35. The root-mean-square velocity is 3.27 × 10⁵ m/s. On its own k-mesh and at 300 K, this sum has 0.63 states per eV and atom at the Fermi level.", "With one mean free path for all electrons, the resistivity times that path is 14.8 × 10⁻¹⁶ Ω m² in the ab plane and 17.3 along c, with a harmonic mean of 15.5.", "Each run chooses its own uniform k-mesh, which here has 2,916 points, so part of any difference from another run may be the mesh's."], "run_times": {"this_calculation": ["BoltzTraP2, band interpolation and Boltzmann transport, 3 runs (12 atoms, 5 bands): from 3 s (58 irreducible k-points) to 4 s (290 irreducible k-points) on 4 vCPUs (Intel Xeon), summing to 10 s."]}}], "notes_on_the_results": {"notes": ["The plasma frequency is 3.37 eV in the ab plane and 3.30 along c, with a root mean square of 3.34. On their own k-mesh, these sums have 0.63 states per eV and atom at the Fermi level.", "The resistivity times λ is 14.8 × 10⁻¹⁶ Ω m² in the ab plane and 17.3 along c, with a harmonic mean of 15.6."]}, "run_times": {"this_property": ["Our DFT code, r²SCAN single point with band energies (12 atoms, 256 k-points, bands at 58 k-points): 27 s on 4 vCPUs (AMD EPYC).", "Our DFT code, r²SCAN single point with band energies, 4 runs (12 atoms, 256 k-points): from 15 s (bands at 290 k-points) to 44 s (bands at 320 k-points) on 16 vCPUs, summing to 1.7 min.", "BoltzTraP2, band interpolation and Boltzmann transport, 3 runs (12 atoms): from 3 s (6 bands, 290 irreducible k-points) to 4 s (5 bands, 132 irreducible k-points) on 4 vCPUs (Intel Xeon), summing to 11 s.", "Together these used 29 vCPU-minutes."]}}